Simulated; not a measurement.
{"formula": "BaOsO3", "space_group": "Pm-3m", "property": "orbital make-up of the electronic states", "method": {"name": "r²SCAN, with Löwdin's projections of the states", "program": "our DFT code", "known_error": "In our tests on 61 crystals, our DFT code and VASP agreed within 0.05 eV on a centre and 1 point on a share nine times in ten, but another choice of orbitals often changes a share by 10 to 60% of itself, and typically moves a centre by 0.1 eV, or by 0.3 for an early metal's d and 0.7 for a metal's p."}, "notes": ["Our DFT code projects the states on free atoms' orbitals, made orthogonal by Löwdin's method, and our own script averages over energy, so counts and shares are approximate.", "A shell's centre is the mean energy of the middle 80% of its filled states, over all its element's atoms, and its marks are the means around their 10% and 90% points. Its count includes its share of the bonds, so a formally empty shell has one too.", "What a shell has below the lowest energy that is counted, as in the 2s bands of N, O and F, is left out, so its count can be short.", "Energies are from the Fermi level, and states are counted down to −12 eV, or −17 for Ba 5p. A shell may have gaps between its marks, so its centre is a mean and needn't be a level. Weight in a distant band can pull a mark far out, and the centre too.", "Densities of states are of both spins, and are converged to about 5%, except beside narrow peaks and in dips. Those at the Fermi level are averaged over about 0.1 eV, so beside a steep edge they take in its tail.", "The rest of the states lies in shells that aren't named, such as most elements' outer s, or in no orbital, as between the atoms. Most metals' empty p shells aren't projected on, so their neighbours' counts and shares take in part of that weight.", "The empty d shell of Ba is projected on for the shares, and not for the counts.", "The d shell of Ba is wide enough to take in part of the neighbours' states, so its weight at the Fermi level can be too high.", "These states are calculated without spin–orbit coupling, which would split Ba 5p and Os 5d.", "The remaining notes are on the crystal's structure and ground state.", "A real form can lie above another if it is made at high pressure or temperature. DFT can also misrank two forms, as r²SCAN puts rutile above anatase, and hcp Co above bcc.", "Without a U, r²SCAN can turn an insulating oxide or halide with moments into a metal.", "The magnetic orders were compared without spin–orbit coupling, which is strong on Os, and can change which is lowest.", "r²SCAN can give a metal moments that are too large, or that the real one lacks, and can choose the wrong order."], "caution": "The crystal's structure or ground state is in some doubt; see the notes after the results.", "structure": {"cell": {"a": 4.027}, "sites": [["Ba", "1a", 0, 0, 0], ["Os", "1b", 0.5, 0.5, 0.5], ["O", "3c", 0, 0.5, 0.5]], "relaxed_in": "r²SCAN", "starting_structure": "a calculated one from the Materials Project"}, "values": {"filled_shells": {"Ba 5p": {"electrons_per_atom": 5.9, "centre_eV": -12.77, "lower_mark_eV": -13.1, "upper_mark_eV": -10.8}, "Os 5d": {"electrons_per_atom": 5.7, "centre_eV": -4.24, "lower_mark_eV": -8.0, "upper_mark_eV": -0.6}, "O 2p": {"electrons_per_atom": 5.0, "centre_eV": -5.11, "lower_mark_eV": -7.9, "upper_mark_eV": -2.4}}, "states_at_the_fermi_level_per_eV_per_atom": 0.2, "mean_states_per_eV_per_atom_in_ranges_from_the_fermi_level": {"−1.5 to 0 eV": 0.37, "−0.3 to 0 eV": 0.25, "0 to 0.3 eV": 0.39, "0 to 1.5 eV": 0.35}, "shares_at_the_fermi_level_percent": {"Os 5d": 64, "O 2p": 31, "Ba 5d": 3, "the rest": 2}, "states_at_the_fermi_level_per_eV_per_atom_of_its_element": {"Ba 5d": 0.028, "Os 5d": 0.64, "O 2p": 0.11}}, "ground_state": {"method": "r²SCAN", "program": "our DFT code", "energy_above_hull_meV_per_atom": 96, "magnetic_order": "antiferromagnetic"}, "notes_on_the_results": {"notes": ["Within 1.5 eV of the Fermi level the density of states, per eV and atom and averaged over about 0.1 eV, is highest (0.64) at −0.75 eV. It stays above half of that from −1.08 to −0.28 eV. Within 1.5 eV of the Fermi level it is lowest (0.18) at +1.45 eV.", "The remaining notes are on the crystal's structure and ground state.", "Another structure of this formula, one built by analogy with a form of BaRuO₃, in space group P6_3/mmc, lies 46 meV per atom below the crystal.", "In its magnetic order, a distortion strains the crystal by up to 1.2%, which is averaged out in the structure that is given.", "Spin–orbit coupling takes the ground state's density of states at the Fermi level from 0.20 to 0.41 per eV per atom.", "By the formula's charges, its Os has four 5d electrons, and in an octahedron spin–orbit coupling usually leaves such an ion with no moment (J = 0). So the real crystal may well have no moments on Os, and no order of them. In our tests K₂OsBr₆ and Ba₂YIrO₆ kept their moments even with the coupling, though both are really non-magnetic (Warzanowski et al., doi:10.1103/PhysRevB.108.125120, 2023; and Hammerath et al., arXiv:1707.06027, 2017)."]}, "run_times": {"this_property": ["Our DFT code, r²SCAN single point with density of states, 2 runs (20 atoms, 243 k-points, 1,280-point k-mesh for the density of states, spin-polarised): 33 to 41 s each on 16 vCPUs (AMD EPYC).", "Of these, the runs added for the analysis of the shells (methods run: r²SCAN) used 11 vCPU-minutes.", "Of these, the runs added for the analysis of the Fermi level (methods run: r²SCAN) used 8.8 vCPU-minutes.", "A calculation may also rest on runs that weren't added for it."]}}